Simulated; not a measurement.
{"formula": "Li2WO4", "space_group": "R-3", "property": "relaxed structure and ground state", "method": {"name": "PBE", "program": "dft", "in_general": "The crystal is relaxed with density functional theory in a plane-wave PAW code, using PBE, a GGA functional, with spin. DFT starts from a learned potential's guess (PET-MAD or PET-OMat) where that lies near the starting structure, and from the starting structure too where the guess goes far. A few collinear magnetic orders are tried wherever a moment survives, and the relaxation keeps the starting symmetry unless such an order lowers it. All this is at 0 K, for perfectly ordered crystals, without zero-point energy, spin–orbit coupling, a Hubbard U or long-range dispersion forces."}, "structure": {"cell": {"a": 14.554, "c": 9.698}, "sites": [["Li", "18f", 0.0173, 0.2106, 0.414], ["Li", "18f", 0.0207, 0.2132, 0.0849], ["W", "18f", 0.0171, 0.2129, 0.7497], ["O", "18f", 0.0009, 0.3269, 0.7485], ["O", "18f", 0.0868, 0.2129, 0.9027], ["O", "18f", 0.0851, 0.2112, 0.5963], ["O", "18f", 0.0971, 0.2093, 0.2494]], "relaxed_in": "PBE", "starting_structure": "a measured one from the Crystallography Open Database", "before_relaxation": {"space_group": "R-3", "cell": {"a": 14.361, "c": 9.602}, "sites": [["Li", "18f", 0.014, 0.205, 0.409], ["Li", "18f", 0.027, 0.214, 0.089], ["W", "18f", 0.0204, 0.2157, 0.7493], ["O", "18f", 0.001, 0.3285, 0.7498], ["O", "18f", 0.0909, 0.2147, 0.9007], ["O", "18f", 0.097, 0.2205, 0.5972], ["O", "18f", 0.0995, 0.2112, 0.25]]}}, "values": {"volume_Å3_per_atom": 14.12, "density_g_per_cm3": 4.4, "formation_energy_eV_per_atom": -2.296, "band_gap_eV": 5.13, "least_direct_gap_eV": 5.16, "magnetic_order": "none"}, "measured": ["Measured at an unlisted temperature: a = 14.361 Å and c = 9.602 Å (Zachariasen and Plettinger, Acta Crystallographica 14, 229, 1961; COD 2310515). The relaxed volume is 3.7% larger. In the measured cell, the relaxed fractional coordinates put every atom within 0.16 Å of its measured place."], "notes_on_the_results": {"notes": ["Relaxed Li₂WO₄: space group R-3, 42 atoms in the primitive cell, 14.12 Å³ per atom, 4.40 g/cm³", "Neighbours: Li1 and Li2 have 4 O at 1.96 to 2.02 Å [LiO₄ tetrahedron, angles 102 to 116°]. W has 4 O (3 at 1.79 and 1 at 1.80 Å) [WO₄ tetrahedron]. O1, O2, O3 and O4 have 1 W at 1.79 to 1.80 Å and 2 Li at 1.96 to 2.02 Å. The shortest Li–Li distance is 3.19 Å and Li–W 3.25 Å.", "Formation energy: −2.296 eV per atom, from bcc Li (space group Im-3m), bcc W (space group Im-3m) and O₂ molecules.", "Magnetism: no moments survive from a start with parallel spins.", "Band gap (PBE): 5.13 eV, indirect, from Γ to a point near k = (0.07, 0.87, 0). The least direct gap is 5.16 eV, at a point near k = (0.07, 0, 0.27). Here k is in the reciprocal axes of the conventional cell."]}, "run_times": {"this_calculation": ["The learned potential PET-MAD, first guess at the structure, which DFT may not use (42 atoms): 15 s on 4 vCPUs (AMD EPYC).", "PBE single point, 2 runs (42 atoms): 5 s (4×4×4 k-mesh) and 16 s (3×3×3 k-mesh, spin-polarised) on 16 vCPUs (AMD EPYC).", "PBE relaxation (42 atoms, 3×3×3 k-mesh, 6 steps): 23 s on 16 vCPUs (AMD EPYC).", "PBE single point with band energies, 2 runs (42 atoms, 3×3×3 k-mesh): 9 s (bands at 47 k-points) and 12 s (bands at 51 k-points) on 16 vCPUs (AMD EPYC).", "Together these used 18 vCPU-minutes."]}}